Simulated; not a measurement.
{"formula": "NiIrTe4", "space_group": "P2/m", "property": "optical response and colour of a metal", "method": {"name": "r²SCAN+rVV10", "program": "dft", "known_error": "In our tests on 21 metals, its reflectance near 633 nm missed the measured one by 4 percentage points in the median, but by 19 to 28 in copper, TiN and AuAl₂, and in an earlier test by 38 in VN."}, "notes": ["The spectrum is that of independent particles, without local fields or spin–orbit coupling. The free electrons' damping isn't calculated, but taken as 0.1 eV. The transitions between bands are smeared by 0.1 eV, and their lifetimes, which would smooth peaks and dips, are left out.", "A reflectance is a flat surface's at normal incidence, and the colour is that of its mirror reflection in daylight. They and ε are means over polarisations. The film is free-standing and has that mean ε, and the sunlight is AM1.5G. The sphere is far smaller than the wavelength, and a value for a range is a mean over photon energy.", "Local fields would change ε most for light polarised perpendicular to its layers.", "The lowest plasmon is taken as the first energy at which ε₁ rises through zero with an ε₂ under 2, or under 5 if that zero is sharp. The strongest peak of energy loss can lie far higher. Over 8 eV ε₁ often grazes zero, so the plasmon can be many eV wide, and another zero could have counted. Its energy hasn't been tested against measurement."], "values": {"unscreened_plasma_energy_of_free_electrons_eV": 3.69, "least_unscreened_plasma_energy_over_polarisations_eV": 2.64, "polarisation_of_plasmon_and_onset": "in the direction in which the crystal conducts best", "lowest_plasmon_eV": 19.21, "interband_onset_eV": null, "reflectance_percent": {"450 nm": 49, "550 nm": 55, "633 nm": 59, "650 nm": 59}, "permittivity_at_633_nm": {"ε1": -3.8, "ε2": 22}, "interband_ε2": {"0.5 eV": 42, "0.75 eV": 38, "1 eV": 36, "1.25 eV": 29, "1.5 eV": 25, "2 eV": 21, "3 eV": 11, "5 eV": 7.3}, "plasmonic_quality_−ε1/ε2_at_633_nm": 0.17, "colour_CIELAB": {"L*": 79, "a*": 1, "b*": 7, "C*": 7}, "sunlight_absorbed_by_an_opaque_piece_percent": 43, "daylight_through_a_10_nm_film_percent": 26, "width_of_hyperbolic_range_eV": 0.0, "absorption_of_a_small_sphere_in_water_um2_per_um3": {"400 to 700 nm": 18, "700 to 1350 nm": 4.7}, "mean_interband_ε2_from_800_to_2500_nm": 33}, "structure": {"cell": {"a": 5.341, "b": 3.94, "c": 6.745, "beta": 90.6}, "sites": [["Ni", "1a", 0, 0, 0], ["Ir", "1f", 0, 0.5, 0.5], ["Te", "2m", 0.2591, 0, 0.3386], ["Te", "2n", 0.235, 0.5, 0.845]], "relaxed_in": "r²SCAN+rVV10", "starting_structure": "a calculated one from the Alexandria database"}, "ground_state": {"method": "r²SCAN+rVV10", "program": "dft", "energy_above_hull_meV_per_atom": 5, "magnetic_order": "none"}, "notes_on_the_results": {"notes": ["The free electrons' plasma energy is 3.69 eV (4.2 at 22° from c, 4.0 along b and 2.6 at 21° from a). The plasmon is given for light polarised in the direction in which the crystal conducts best. That polarisation's ε₁ first rises through zero at 5.30 eV, but with an ε₂ of 6.0 that is too damped to count as a plasmon. The lowest zero that is sharp, or has little loss, is the plasmon at 19.21 eV.", "For light polarised in the direction in which the crystal conducts best, the ε₂ of the transitions between bands is already over 1 at 0.3 eV, the lowest energy that is looked at, so no onset is given. A clear window, in which it stays under 1 just above the plasmon, is looked for only where the plasmon lies under 5 eV.", "The absorption of a small sphere of it in water has no strong, clear peak between 0.5 and 5 eV, but rises to 60 μm² per μm³ by 5 eV. The sphere's plasmon needs ε₁ near −3.5 and a small ε₂.", "From 2.31 eV to 6.43 eV, ε₁ is negative for one polarisation and positive for another, and that is the widest of several such stretches. But to count as hyperbolic it has to be larger in size than ε₂ in both, and no such range is 0.05 eV wide. Within that stretch it comes nearest at 3.72 eV, where ε is −3.0 + 8.4i at 21° from c and 2.9 + 8.3i at 20° from a."]}, "run_times": {"this_property": ["r²SCAN+rVV10 single point with independent-particle optics (6 atoms, 420 k-points, 210-point k-mesh for the optics, 101 bands, k·p interpolation between the k-points): 85 s on 4 vCPUs (AMD EPYC)."]}}